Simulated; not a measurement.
{"formula": "LaY4Te5", "space_group": "Immm", "property": "relaxed structure and formation energy", "method": {"name": "r²SCAN+rVV10", "program": "dft"}, "notes": ["A learned potential took the relaxation's first steps, and DFT finished it. No distortion of lower symmetry was looked for, except any that an order of spins or orbitals brings, so the crystal may be unstable against one.", "The values with spin–orbit coupling rest on a further run, with no atom moved. All the others leave it out.", "The hull is built from a list of measured and predicted phases of these elements, in the same method. Most of those were relaxed by a learned potential and then loosely by DFT, which in a few left the potential's cell as it was.", "In our tests the cohesive energies of 22 transition metals missed by 0.4 eV per atom on average, and a compound carries its elements' errors in proportion.", "The states at the Fermi level are averaged over about 0.1 eV.", "A label such as Y1 counts that element's sites, in the structure's order.", "The formation energy is relative to double hcp La, hcp Y (ferromagnetic in r²SCAN+rVV10, unlike the real metal; the moments lower that metal by about 40 meV per Y atom) and trigonal Te.", "Our list of phases has no other structure of this formula, so none was compared."], "structure": {"cell": {"a": 4.354, "b": 6.214, "c": 22.087}, "sites": [["La", "2a", 0, 0, 0], ["Y", "4i", 0, 0, 0.2037], ["Y", "4i", 0, 0, 0.402], ["Te", "2d", 0.5, 0, 0.5], ["Te", "4j", 0.5, 0, 0.1069], ["Te", "4j", 0.5, 0, 0.3023]], "relaxed_in": "r²SCAN+rVV10", "before_relaxation": {"source": "a calculated one from the Alexandria database", "space_group": "Immm", "cell": {"a": 4.39, "b": 6.238, "c": 22.159}, "sites": [["La", "2a", 0, 0, 0], ["Y", "4i", 0, 0, 0.2037], ["Y", "4i", 0, 0, 0.4019], ["Te", "2d", 0.5, 0, 0.5], ["Te", "4j", 0.5, 0, 0.1066], ["Te", "4j", 0.5, 0, 0.3023]]}}, "values": {"formation_energy_eV_per_atom": -1.596, "energy_above_hull_meV_per_atom": 35, "cohesive_energy_eV_per_atom": 5.01, "band_gap_eV": 0.0, "states_at_fermi_level_per_eV_per_atom": 0.59, "unenhanced_sommerfeld_coefficient_mJ_per_K2_per_mol_of_atoms": 1.4, "density_g_per_cm3": 6.29, "volume_Å3_per_atom": 29.88, "magnetic_order": "none", "formation_energy_with_spin_orbit_eV_per_atom": -1.587, "band_gap_with_spin_orbit_eV": 0.0, "states_at_fermi_level_with_spin_orbit_per_eV_per_atom": 0.59, "dimensions_of_bonding": 3, "is_polar": false, "nearest_neighbours_Å": {"Y–Te": 3.05, "La–Te": 3.11}, "neighbours": {"La": "6 Te (2 at 3.11 and 4 at 3.21 Å) [LaTe₆ octahedron, angles 85 to 95°]", "Y1": "6 Te (2 at 3.05, 2 at 3.08 and 2 at 3.11 Å) [YTe₆ octahedron]", "Y2": "6 Te (2 at 3.07, 2 at 3.10 and 2 at 3.11 Å) [YTe₆ octahedron]", "Te1": "4 Y at 3.07 Å and 2 La at 3.11 Å", "Te2": "4 Y (2 at 3.05 and 2 at 3.11 Å) and 2 La at 3.21 Å", "Te3": "6 Y (2 at 3.08, 2 at 3.10 and 2 at 3.11 Å)"}, "lowest_mixture_of_other_formulas": [{"formula": "YTe", "space_group": "P6_3/mmc", "share_of_atoms": 0.8, "formation_energy_eV_per_atom": -1.578, "structure_is_by_analogy": true}, {"formula": "LaTe", "space_group": "Fm-3m", "share_of_atoms": 0.2, "formation_energy_eV_per_atom": -1.842, "structure_is_from": "the Materials Project"}], "energy_above_that_mixture_meV_per_atom": 35}, "notes_on_the_results": {"notes": ["Through its 6 Te, La shares edges with 2 La and 10 Y, and corners with 2 La (La–Te–La 180°) and 4 Y. Through its 6 Te, Y1 shares edges with 1 La and 11 Y, and corners with 2 La and 4 Y (Y–Te–Y 175 to 180°). Through its 6 Te, Y2 shares edges with 4 La and 8 Y, and corners with 6 Y (Y–Te–Y 173 to 180°).", "The YTe in the mixture lies 35 meV per atom below a measured form, which is in space group Fm-3m (COD 9008769).", "No lower state came from starting with parallel or opposed spins."], "on_the_method": {"known_error": "On compounds with a large volume per atom in our tests, it missed measured formation enthalpies by 0.06 eV per atom and volumes by 1.7% on average. Its competing phases and elements may have used any of our builds. Put on one zero, their energies agreed within 0.13 meV per atom in nine of ten, but about one magnetic run in fifty ended in another state."}}, "run_times": {"relaxation_and_ground_state": ["The learned potential PET-MAD, first guess at the structure, which DFT may not use (10 atoms): 14 s on 4 vCPUs (AMD EPYC).", "r²SCAN+rVV10 single point, 2 runs (10 atoms): 15 s (120 k-points, light settings) and 26 s (36 k-points, spin-polarised) on 4 vCPUs (AMD EPYC).", "r²SCAN+rVV10 single point, 9 runs: from 6 s (10 atoms, 120 k-points, spin-polarised, light settings) to 13 s (20 atoms, 60 k-points, spin-polarised, light settings) on 16 vCPUs (AMD EPYC), summing to 87 s.", "r²SCAN+rVV10 relaxation, 2 runs (10 atoms): 13 s (336 k-points, 4 steps) and 14 s (120 k-points, 5 steps) on 16 vCPUs (AMD EPYC).", "r²SCAN+rVV10 single point with band energies (10 atoms, 160 k-points, bands at 156 k-points): 17 s on 16 vCPUs (AMD EPYC).", "r²SCAN+rVV10 single point with density of states (10 atoms, 64 k-points, 512-point k-mesh for the density of states): 11 s on 16 vCPUs (AMD EPYC).", "r²SCAN+rVV10+SOC single point with density of states (10 atoms, 64 k-points, 512-point k-mesh for the density of states): 26 s on 16 vCPUs (AMD EPYC).", "Together these used 48 vCPU-minutes."]}}